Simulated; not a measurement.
{"formula": "La14MgIn", "space_group": "P4/mmm", "property": "surface energy and work function", "of": {"face": "(1 0 1)", "terminations": ["La7In, with La7Mg at 3.01 Å beneath it as cut", "La7Mg, with La7In at 3.01 Å beneath it as cut"]}, "method": {"name": "r²SCAN on a slab", "program": "dft", "known_error": "In our r²SCAN tests on four faces of Fe and Ni, work functions were 0.25 to 1.0 eV too low, and Fe's mean surface energy matched measurement; other magnets' are untested."}, "notes": ["The slab was started in the crystal's magnetic order, and no other was tried at the face.", "The surface stress is rough: in our test on one face of a metal, it went from 0.8 to 1.9 N/m with the mesh and the thickness.", "The moments are sizes, for each element's outermost atoms, however deep those lie. Each is within a sphere whose radius is about 0.4 of its atom's shortest bond, so a change in that bond at the face changes the value by that alone.", "The slab's two sides differ, so its energy and stress are their means, and any pair of numbers is in the order of the terminations.", "The slab is bare and stoichiometric. A learned potential (PET-OMat) chose its cut and starting positions, from which r²SCAN relaxed it, with its middle held. A reconstruction may have been missed, and no other thickness was tried."], "caution": "Some of these results are doubtful; see the notes after them.", "structure": {"cell": {"a": 7.4, "c": 10.388}, "sites": [["La", "1a", 0, 0, 0], ["La", "1c", 0.5, 0.5, 0], ["La", "2e", 0, 0.5, 0.5], ["La", "2f", 0, 0.5, 0], ["La", "8r", 0.2515, 0.2515, 0.256], ["Mg", "1b", 0, 0, 0.5], ["In", "1d", 0.5, 0.5, 0.5]], "relaxed_in": "r²SCAN", "starting_structure": "a calculated one from the Alexandria database", "slab": {"atoms": 64, "thickness_A": 12.1, "surface_cell": {"a": 7.4, "b": 25.51, "gamma": 90.0}}}, "values": {"mean_surface_energy_J_per_m2": 0.72, "work_function_eV": [3.15, 3.14], "mean_tensile_surface_stress_averaged_over_directions_N_per_m": 0.4, "outer_atoms_move_out_from_slab_middle_A": [{"La": -0.05, "In": -0.27}, {"La": {"least": -0.18, "greatest": -0.02}, "Mg": -0.23}], "moment_within_spheres_of_topmost_atoms_μB": [{"La": {"least": 0.06, "greatest": 0.56}}, {"La": {"least": 0.14, "greatest": 0.53}}], "their_moment_within_spheres_in_the_crystal_μB": [{"La": {"least": 0, "greatest": 0.41}}, {"La": {"least": 0, "greatest": 0.41}}]}, "ground_state": {"method": "r²SCAN", "program": "dft", "energy_above_hull_meV_per_atom": 21, "magnetic_order": "antiferromagnetic"}, "notes_on_the_results": {"notes": ["Those differ slightly, which adds to the error of any difference between the runs, and can by itself fail a check.", "The cut breaks 19.1 La–La (3.64 to 3.74 Å), 3.2 La–In (3.63 to 3.70 Å) and 3.2 La–Mg (3.65 to 3.70 Å) bonds per nm², for the two new faces together.", "The remaining notes are on the crystal's structure and ground state.", "Only some starts reach its moments, and DFT often gives such a metal moments that the real one lacks, so this one's may not be real."]}, "run_times": {"this_property": ["The learned potential PET-OMat, first guess at the structure, which DFT may not use (32 atoms): 13 s on 4 vCPUs (AMD EPYC).", "The learned potential PET-OMat, screening and relaxations of candidate slabs, 3 runs (at most 96 atoms): from 41 s (1 face) to 3.0 min (8 faces) on 16 vCPUs (AMD EPYC), summing to 4.7 min.", "r²SCAN relaxation in a fixed cell, with its SCF unconverged (64 atoms, 10 k-points, spin-polarised, cell with vacuum): 3.0 h on 16 vCPUs (Intel Xeon).", "r²SCAN relaxation in a fixed cell (64 atoms, 10 k-points, spin-polarised, cell with vacuum, 4 steps): 7.0 h on 32 vCPUs (Intel Xeon).", "r²SCAN single point (64 atoms, 24 k-points, spin-polarised, cell with vacuum): 19 min on 32 vCPUs (Intel Xeon).", "r²SCAN single point, 7 runs (spin-polarised): from 3.0 min (32 atoms, 256 k-points) to 17 min (64 atoms, 24 k-points, cell with vacuum) on 16 vCPUs, summing to 58 min.", "r²SCAN relaxation in a fixed cell, 4 runs (spin-polarised, cell with vacuum): from 1.8 min (32 atoms, 25 k-points, 4 steps) to 18 min (64 atoms, 10 k-points, 13 steps) on 16 vCPUs (AMD EPYC), summing to 36 min.", "Together these used 311 vCPU-hours.", "These runs were for 5 cuts of its faces together."]}}